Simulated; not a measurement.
{"series": "N at the asymmetric 52.2° boundary (3 -4 0)/(2 -11 10) (Σ75) of Mo (bcc)", "what_changes": "the coverage", "about": "These values are gathered from the members' own records, and the series may have further members that aren't given here. A pair of members is compared in the methods that have both. The methods disagree on it if two put it in opposite orders, each by more than any stated margin, and it's otherwise too close to tell if one is within that margin. Signs are counted likewise. A percentage is null where the mean size is within the margin. Agreement between methods doesn't show that they're right.", "quantities": [{"quantity": "the added specific resistance at 300 K, in fΩ m²", "methods_and_checks": ["Plane-wave DFT, of one flat boundary in a small repeat, which r²SCAN relaxed from learned potentials' proposals. Clean, it has about 0.94 fΩ m² in r²SCAN. A resistance is from the Landauer transmission, and leaves out the perfect crystals' ballistic one. We found no usable measurement of what a known amount of an impurity adds to a boundary's resistance. On elemental metals' clean boundaries this method missed its lab check, as in earlier studies, since real polycrystals resisted up to several times as much. These energies haven't been compared with measurements."], "members": [{"member": "1.34 per nm²", "r²SCAN": 0.062, "PBEsol": 0.059, "LAK": 0.064}, {"member": "2.69 per nm²", "r²SCAN": 0.11, "PBEsol": 0.096, "LAK": 0.121}, {"member": "5.37 per nm²", "r²SCAN": 0.217, "PBEsol": 0.194, "LAK": 0.243}], "agreement": {"margin": 0.01, "all methods": {"on_each_member's_sign": {"agree": 3, "disagree": 0}, "on_each_pair's_order": {"agree": 3, "disagree": 0}}, "PBEsol against r²SCAN": {"on_each_member's_sign": {"agree": 3, "disagree": 0}, "on_each_pair's_order": {"agree": 3, "disagree": 0}, "mean_difference": -0.0133, "mean_absolute_difference_as_percent_of_the_mean_size": 10.3, "mean_absolute_difference_in_changes_between_members_as_percent_of_their_mean_size": 12.9}, "LAK against r²SCAN": {"on_each_member's_sign": {"agree": 3, "disagree": 0}, "on_each_pair's_order": {"agree": 3, "disagree": 0}, "mean_difference": 0.013, "mean_absolute_difference_as_percent_of_the_mean_size": 10.0, "mean_absolute_difference_in_changes_between_members_as_percent_of_their_mean_size": 15.5}}}, {"quantity": "the segregation energy from the bulk, in eV for each guest, which favours the boundary if negative", "methods_and_checks": ["Plane-wave DFT, of one flat boundary in a small repeat, which r²SCAN relaxed from learned potentials' proposals. Clean, it has about 0.94 fΩ m² in r²SCAN. A resistance is from the Landauer transmission, and leaves out the perfect crystals' ballistic one. We found no usable measurement of what a known amount of an impurity adds to a boundary's resistance. On elemental metals' clean boundaries this method missed its lab check, as in earlier studies, since real polycrystals resisted up to several times as much. These energies haven't been compared with measurements."], "members": [{"member": "1.34 per nm²", "r²SCAN": -2.13, "PBEsol": -2.11, "RPBE": -1.97}, {"member": "2.69 per nm²", "r²SCAN": -2.05, "PBEsol": -2.04, "RPBE": -1.89}, {"member": "5.37 per nm²", "r²SCAN": -1.91, "PBEsol": -1.91, "RPBE": -1.78}], "agreement": {"margin": 0.1, "all methods": {"on_each_member's_sign": {"agree": 3, "disagree": 0}, "on_each_pair's_order": {"agree": 2, "disagree": 0, "too_close_to_tell": 1}}, "PBEsol against r²SCAN": {"on_each_member's_sign": {"agree": 3, "disagree": 0}, "on_each_pair's_order": {"agree": 2, "disagree": 0, "too_close_to_tell": 1}, "mean_difference": 0.01, "mean_absolute_difference_as_percent_of_the_mean_size": 0.5, "mean_absolute_difference_in_changes_between_members_as_percent_of_their_mean_size": 9.1}, "RPBE against r²SCAN": {"on_each_member's_sign": {"agree": 3, "disagree": 0}, "on_each_pair's_order": {"agree": 2, "disagree": 0, "too_close_to_tell": 1}, "mean_difference": 0.15, "mean_absolute_difference_as_percent_of_the_mean_size": 7.4, "mean_absolute_difference_in_changes_between_members_as_percent_of_their_mean_size": 13.6}}}]}